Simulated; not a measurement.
{"formula": "Cs4CmO5", "space_group": "I4", "property": "band gap", "method": {"name": "HSE06, without phonons or spin–orbit coupling", "program": "dft", "known_error": "We have no test on such magnets, and in our tests on four magnetic dioxides of actinides HSE06 missed the measured gap by 0.3 eV on average."}, "notes": ["The least direct gap is taken within one spin.", "HSE06's band edges were sought on its k-mesh, at points where the ground state's bands lie at or near their edges, and where its own levels pointed to a narrower gap. So a place that symmetry doesn't fix is usually taken from those bands, and is only rough.", "HSE06 with spin–orbit coupling isn't set up here for magnets.", "Coordinates of k are in the reciprocal axes of the conventional cell.", "The remaining notes are on the crystal's structure and ground state.", "Nearly all the compounds of Cm from which the hull is built are copies of like elements' compounds, so a missing competing phase is likelier than usual.", "A partly filled 5f shell has several states in r²SCAN, and a calculation can end in one that is up to 0.1 eV per atom above the lowest, with another gap and another ranking of the magnetic orders.", "The ground state's moments on curium are the spins alone, without the orbital moments that spin–orbit coupling brings. The real moments on curium, and their order, may be quite different, or they may vanish.", "r²SCAN can give a metal moments that are too large, or that the real one lacks, and can choose the wrong order."], "caution": "The crystal's structure or ground state is in some doubt; see the notes after the results.", "structure": {"cell": {"a": 9.001, "c": 6.015}, "sites": [["Cs", "8c", 0.0972, 0.2995, 0], ["Cm", "2a", 0, 0, 0.4788], ["O", "2a", 0, 0, 0.1228], ["O", "8c", 0.0736, 0.2138, 0.5025]], "relaxed_in": "r²SCAN", "starting_structure": "a guess, made by putting other elements into another crystal's structure, with its cell estimated from like compounds, by learned potentials and a fit to DFT's volumes"}, "values": {"band_gap_eV": 0.94, "gap_type": "indirect", "valence_top_at": "Γ", "conduction_bottom_at": "near k = (0.5, 0.5, 0.17)", "least_direct_gap_eV": 0.98, "least_direct_gap_at": "zone-boundary point k = (0.5, 0.5, 0)", "band_gap_with_spin_orbit_eV": null}, "ground_state": {"method": "r²SCAN", "program": "dft", "energy_above_hull_meV_per_atom": 17, "band_gap_eV": 0.0, "band_gap_with_spin_orbit_eV": 0.0, "magnetic_order": "ferromagnetic", "kind_of_order_is_decided_in_this_method": false}, "notes_on_the_results": {"notes": ["Both edges belong to the majority spin.", "The structure was relaxed as a metal's, since r²SCAN leaves it no gap.", "The remaining notes are on the crystal's structure and ground state.", "The magnetic order is undecided, since the lowest states are too close to rank with confidence.", "A distortion to a lower symmetry strains the crystal by up to 1.0% and shifts atoms by up to 0.03 Å, which is averaged out in the structure that is given.", "r²SCAN puts the filled 5f levels of curium too high and the empty ones too low, which can close a gap, and then makes its magnetic order unreliable. Such salts are usually insulators, so the real crystal may well have a gap.", "Spin–orbit coupling takes the ground state's density of states at the Fermi level from 0.61 to 0.81 per eV per atom. So large a change may come from a sharp peak, and is then unreliable."]}, "run_times": {"this_property": ["HSE06 single point with band energies, 2 runs (10 atoms, 75 k-points, spin-polarised): 26 min (bands at 5 k-points) and 37 min (bands at 11 k-points) on 16 vCPUs (Intel Xeon).", "PBEsol+U single point, 6 runs (10 atoms, 16 k-points, spin-polarised): 12 to 19 s each on 4 vCPUs (Intel Xeon), summing to 88 s.", "PBEsol+U search for the lowest filling of the orbitals (10 atoms, 16 k-points, spin-polarised, light settings): 9 s on 4 vCPUs (Intel Xeon).", "HSE06 single point (10 atoms, 75 k-points, spin-polarised): 15 min on 16 vCPUs (Intel Xeon).", "Together these used 21 vCPU-hours."]}}